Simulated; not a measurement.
{"title": "Electromigration: the electrons' wind on Si as it jumps into a vacancy of HfSi", "method": "Plane-wave PAW DFT, at 570 eV with a Fermi–Dirac smearing of 0.1 eV and no spin–orbit coupling, in a cell of 128 sites at the cold lattice. r²SCAN relaxed this named jump's ends, from shaken starts, and its path, by a nudged elastic band of five images that also tried three routes to the side, and searched its start and top for lower electronic states. Other routes through the crystal weren't searched here. On a spline through that band, and with no further relaxation, 9 images (half of them by symmetry) gave self-consistent Hamiltonians on 4×4×4 k-points, which the program projected on s, p and d orbitals on 2×2×2. The highest energy is that of a parabola through the top three. The wind is from our own script, and not from that program. It sets each Hamiltonian into the infinite crystal, solves for the scattered waves at the Fermi level (broadened by 0.06 eV) to all orders, fills them as a current would with one relaxation time for all, and sums their work on the atom and its yielding neighbours. Between images it interpolates the Hamiltonians by a cubic, and takes more points of that wherever the force peaks. PBEsol, RPBE and LAK take the same path, scaled to each one's own volume of the crystal, and start from the same spin state. This is a jump in the bulk, whereas atoms in a thin line mostly move along its boundaries and faces. LAK's energies aren't given.", "our tests": "From cells of 64 sites to ones of 108 or 125, r²SCAN's K changed by 1 to 11% for the own atoms of Al, Cu and Mo, by 9 µΩ·cm (over half of a value near zero) for Rh's, and by 40% for Ni in NiAl. From about 100 sites to twice as many, it changed by 7% for that jump and by 4% for one of Al in CuAl2. Twice as many images changed it by 2% or less for Mn in Cu and Nb in Al3Nb, by 3 and 12 µΩ·cm (17% and nearly all, of values near zero) for Ir in IrAl and Rh in RhSi, and by 6 to 48% for Co in Cu, Rh, Ir, W and Co2Si, whose electronic state seems to switch on the way. A band of 11 images changed it by at most 5% in five crooked jumps, and twice the broadening raised Mo's by 11%. On unrelaxed jumps in PBEsol, a rough second route through the program's own linear response gave the force at the top within about 15% in Cu and Al and 35% in Mo. The single relaxation time is untested, and matters most where electrons and holes nearly cancel.", "lab check": "This method missed its lab check. Against 14 firmly measured effective charges times resistivities, nearly all in noble or simple metals, the main method had the wrong sign in 1 (sodium, whose cold cell distorted), and erred by a factor of 1.7 on average, with a wrong sign counted as tenfold. Against 14 less certain ones it had the wrong sign in 4, and the factor was 3.3. In transition metals its sign was wrong in 3 of 4. Most measurements include the direct force, and laboratories differ severalfold. We found none for Ru, Mo, Rh, Ir, W or a compound.", "host": {"formula": "HfSi", "structure": "FeB type", "space group": "Pnma (62)", "a, b and c in r²SCAN, Å": [6.869, 3.771, 5.227]}, "jump": {"sites": "from the Si site to another", "length, Å": 2.45, "in units of a, b and c": [-0.09, 0.5, 0.28], "its path, in r²SCAN": "With its copies this jump leads only along chains. By itself it then carries matter only that way, so K along the jump needn't be that of the drift."}, "result": {"about": "K is the current's work over the whole jump, divided by the jump's length, the charge e and the current density. It's negative where the atom is pushed along the electrons' flow, towards the anode, and K over the metal's resistivity is the wind's part of this jump's effective charge Z*. The field's direct force isn't in it. An element's measured Z* combines all the jumps that carry it through the crystal, and a solute's also has the flow of vacancies around it.", "the wind's coefficient K, in µΩ·cm, for a current along the jump": {"r²SCAN": -101, "PBEsol": -88, "RPBE": -99, "LAK": -109}, "K with the Fermi level 0.05 eV lower and higher, in r²SCAN": [-120, -83], "direction": "As calculated, with the current along the jump, the wind pushes it along the electrons' flow in each method, and their range is 21% of their mean. K's real sign may be the opposite, since this method often had the wrong sign against the few, uncertain measurements in transition metals.", "K for other currents, over the jump's length in their direction, in r²SCAN": {"along b": 71, "along c": -370}, "the size of its mean force at 10 MA/cm², in r²SCAN, eV/µm": 0.1, "the highest energy over the start, with no current, eV": {"r²SCAN": 0.96, "PBEsol": 0.86, "RPBE": 0.84}, "rates": {"about": "The common logarithm of (kT/h) exp(−E/kT), per second, for this jump once the vacancy is there, with the highest energy as E. The prefactor is assumed, so it may be a power of ten or two off. In our tests, larger cells changed such barriers by up to 7%, or by up to about 2.5 powers of ten at 105 °C.", "105 °C": {"r²SCAN": 0.1, "PBEsol": 1.4, "RPBE": 1.7}, "400 °C": {"r²SCAN": 6.0, "PBEsol": 6.7, "RPBE": 6.9}}}, "along the path, in r²SCAN": {"the atom's progress along the jump at each image, Å": [0.12, 0.36, 0.64, 0.93, 1.23, 1.52, 1.82, 2.09, 2.33], "energy at each image, eV": [0.0, 0.14, 0.48, 0.83, 0.96, 0.83, 0.48, 0.14, 0.0], "K in each stretch between images, µΩ·cm": [-287, -166, -48, 18, 18, -48, -165, -287], "its nearest atoms in r²SCAN, Å": {"at the start": ["1 Si at 2.43", "1 Hf at 2.68", "1 Hf at 2.69", "1 Hf at 2.76", "2 Hf at 2.77", "1 Hf at 2.78", "1 Hf at 2.80"], "at the top": ["2 Hf at 2.58", "2 Hf at 2.60", "2 Si at 2.78"]}, "the whole defect's resistivity, µΩ·cm per at.%": {"by our script, with Ziman's formula, along the jump": {"at the start": 91.9, "at the middle image": 75.9}}}, "series": ["The electrons' wind on the host atoms in conductors for wiring"], "structures, in r²SCAN": {"crystal": {"primitive vectors, Å": [[0.0, 3.7706, 0.0], [0.0, 0.0, 5.2267], [6.869, 0.0, 0.0]], "atoms, Å": ["Hf 1.2055 0.9426 1.956", "Hf 5.6635 2.828 3.2708", "Hf 2.229 2.828 4.5693", "Hf 4.64 0.9426 0.6574", "Si 0.2951 0.9426 4.4999", "Si 6.5739 2.828 0.7268", "Si 3.1394 2.828 1.8866", "Si 3.7296 0.9426 3.3401"], "supercell, in primitive vectors": [[0, 0, 2], [2, 2, 1], [-2, 2, -1]]}, "the jump's two sites, Å": [[0.2951, 0.9426, 4.4999], [-0.2951, 2.8279, 5.9535]], "the atom and its nearest at the start, from its first site": ["Si -0.041 0.082 0.081", "Si -0.58 -1.864 1.435", "Hf -1.512 1.886 -1.238", "Hf 1.953 1.886 0.059", "Hf 0.891 0.018 2.681", "Hf 1.919 -1.87 0.06", "Hf -1.494 -1.879 -1.23", "Hf 0.906 -0.003 -2.532", "Hf -2.514 0.012 1.391", "Si -0.042 3.69 0.081", "Si -3.432 -0.004 -1.159", "Si 3.436 0.003 -1.159", "Si -0.003 -3.77 0.001", "Si 2.803 1.886 2.584", "Si -0.584 1.887 -3.765", "Si 2.824 -1.865 2.609", "Si 2.841 1.887 -2.612", "Si -0.589 -1.883 -3.774", "Si 2.845 -1.882 -2.615", "Hf -1.501 1.885 4.019"], "the atom and its nearest at the top, from its first site": ["Si -0.295 0.943 0.727", "Hf -1.544 1.904 -1.315", "Hf 0.954 -0.019 2.769", "Hf 2.026 1.902 0.05", "Hf -2.616 -0.017 1.404", "Si -0.552 -1.742 1.382", "Si -0.038 3.627 0.072", "Hf 0.895 0.015 -2.523", "Hf -1.486 1.871 3.977", "Hf 0.902 3.724 2.676", "Hf -1.492 -1.838 -1.222", "Hf -2.51 3.731 1.387", "Hf 1.92 -1.845 0.066", "Si -3.439 0.007 -1.157", "Si 2.849 1.879 2.611", "Si 3.424 -0.002 -1.166", "Si -4.014 1.888 2.619", "Hf -1.501 -1.88 3.988", "Hf 0.911 3.766 -2.534"]}, "run_times": ["r²SCAN relaxation of the perfect crystal (8 atoms): 45 s on 8 vCPUs (AMD EPYC).", "r²SCAN relaxations and nudged elastic band in the DFT code, in which at least one calculation stopped for want of memory (127 atoms): 5,162 s on 16 vCPUs (AMD EPYC).", "r²SCAN relaxations and nudged elastic band in the DFT code (127 atoms): 277 s on one H100.", "r²SCAN single points along a jump, with their models in local orbitals, in the DFT code (127 atoms): 5,955 s on 32 vCPUs (AMD EPYC 9755).", "PBEsol stresses of the perfect crystal, for its volume, in the DFT code (8 atoms): 83 s on 8 vCPUs (AMD EPYC).", "PBEsol single points along a jump, with their models in local orbitals, in the DFT code (127 atoms): 4,422 s on 32 vCPUs (AMD EPYC 9755).", "RPBE stresses of the perfect crystal, for its volume, in the DFT code (8 atoms): 84 s on 8 vCPUs (AMD EPYC).", "RPBE single points along a jump, with their models in local orbitals, in the DFT code (127 atoms): 3,005 s on 32 vCPUs (Intel Xeon).", "LAK stresses of the perfect crystal, for its volume, in the DFT code (8 atoms): 76 s on 8 vCPUs (AMD EPYC).", "LAK single points along a jump, with their models in local orbitals, in the DFT code (127 atoms): 6,738 s on 32 vCPUs (Intel Xeon).", "r²SCAN residual resistivity in the DFT code, in which at least one calculation stopped for want of memory: 140 s on 16 vCPUs (Intel Xeon 6975P-C).", "r²SCAN residual resistivity in the DFT code (127 atoms): 41 s on one H100."]}